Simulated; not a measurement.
{"material": "amorphous SiO₂/largely crystalline HfO₂ with an oxide layer of 50% Mg and 50% Sc, at 10.9×10¹⁴ cations/cm²", "family": "thinner and thicker dipole layers between amorphous silica and largely crystalline hafnia", "design": {"dopant": "Sc", "codopant": "Mg", "share": 50, "cations": 12}, "added_cations_1e14_per_cm2": {"Mg": 5.44, "Sc": 5.44}, "method": "Learned potentials made this structure. NEP89 quenched the two films, and PET-MAD relaxed them, and then, with every mass set to 25 u, melted the middle of the stack at 5000 K, held it at 3200 K for 4.5 ps, cooled it to 1400 K in 9 ps and then to 100 K, and relaxed it. r²SCAN at 500 eV (PAW, Γ point, dipole correction) then relaxed it for up to 12 steps, towards 0.12 eV/Å. Atoms tagged 0 stayed where the potentials put them, and those tagged 2 moved as one body. The undoped stacks' and crystalline oxides' values were calculated beforehand in the DFT code, with the same PAW files. A threshold shift is the vacuum step of a blank, which is the same stack with a layer of HfO₂, less this stack's. The blank's layer has as many cations as this one. What HSE06 adds to the blank is taken from a blank with eight. No cell was tested for whether bonds still join the silica to the hafnia.", "check_against_measurements": "At this dose the method failed its check. With La, Al and Y, mean shifts from the blank were 0.37 V off, where predicting no shift gives 0.29, though the three came out in the measured order. From the stack with no layer, which wasn't the check's zero, they were 0.20 V off. The measured values were interpolated or scaled from other doses, and the other elements and quantities are unchecked at this one. Measured with Mg alone, in other stacks: −0.2 V (Ritzenthaler et al., ICICDT 2015) and −0.5 V (Sato et al., VLSI Symposium 2008), both at unknown doses. Measured with Sc alone, in other stacks: −0.05 V for a whole film of its oxide, with fixed charge taken out (Adachi et al., ECS Transactions 11(4), 157, 2007).", "limits": "There is no silicon channel, gate metal or fixed charge, and the layer was put at the interface by hand. The potentials have no explicit long-range electrostatics. PET-MAD's energies favour large dipoles more than r²SCAN's do, so it probably exaggerates differences between layers. The slab's free faces can set its gap. The melt's height is fixed by an assumed volume for each oxide, which the added thickness mostly repeats.", "note": "This is one small glass. Its step scatters from glass to glass by 0.6 to 1.2 V, depending on the layer, so only the mean of many is a prediction. A state's shares are as the DFT code divides it among the atoms, and another division would give other shares.", "zero_of_the_shifts": "The blank only adds HfO₂ to HfO₂, which should shift nothing, yet its vacuum step lies 0.41 ± 0.05 V from that of the stack with no layer, for an unknown cause. So the zero of these shifts is unsure by about that much, and those from the blank were mostly more negative than the measured ones.", "threshold_shift_of_all_cells_V": {"mean": -0.558, "standard_error": 0.078, "cells": 127, "mean_from_the_stack_with_no_layer": -0.146}, "r2SCAN": {"vacuum_step_hafnia_less_silica_eV": 0.386, "slab_gap_eV": 3.262, "highest_filled_state_shares": {"O": 0.95, "Si": 0.0, "Hf": 0.04, "Mg": 0.0, "Sc": 0.0}, "lowest_empty_state_shares": {"O": 0.23, "Si": 0.03, "Hf": 0.0, "Mg": 0.0, "Sc": 0.75}, "threshold_shift_V": -2.309, "largest_force_left_eV_per_angstrom": 0.097, "dopants": {"Mg": {"effective_coordination_number": 4.21, "oxygen_bond_angstrom": 2.025, "share_of_its_oxygens_on_Si": 0.55, "share_of_its_oxygens_on_Hf": 0.41}, "Sc": {"effective_coordination_number": 4.04, "oxygen_bond_angstrom": 2.038, "share_of_its_oxygens_on_Si": 0.76, "share_of_its_oxygens_on_Hf": 0.24}}, "Si_O_Si_bridges": 35, "oxygens_on_one_Si": 26, "O_O_bonds": 0}, "structure_from_the_learned_potentials": {"cell_angstrom": [10.5, 10.5, 29.0], "elements": "O O O O O O Si O Si Si Si O O O O O Si Si Si O O O O O O Si Si Si O O O Si O O O O Si O O O O Si O O O O Si Si O O Si Si O O Si O O O O O Si Si Si Si O O O Si O O O Si O O Hf O O Hf Hf Hf O O O Hf O O O O Hf O O O Hf O O Hf O O O O Hf O Hf O O Hf O O O O O O Hf Hf Hf O Hf Hf O O O Hf Hf O Hf O O O Hf O Hf O O O O O O O O Hf Hf O O Hf O O Mg Mg O O Sc O Sc Sc O Mg O O O O O Mg O O Mg Sc Sc Mg Sc O O", "tags": "010001100100101110101101100111011110100001101111011100001100000110101010222211121121122122122121222111221222211122111111122211121211212121222211111111111111111111111111111", "positions_angstrom": [[2.609, 7.785, 8.057], [8.012, 3.006, 11.717], [5.663, 5.964, 8.274], [4.306, 8.141, 6.109], [8.296, 1.01, 5.946], [6.346, 9.692, 12.53], [5.934, 1.895, 15.121], [8.242, 5.737, 7.269], [5.286, 4.387, 8.208], [9.569, 2.754, 11.278], [10.488, 8.053, 6.223], [6.395, 3.799, 7.199], [2.337, 3.178, 9.506], [2.153, 3.563, 5.489], [5.089, 3.623, 9.611], [9.08, 9.417, 9.834], [10.109, 4.092, 13.68], [8.825, 5.439, 5.783], [1.221, 7.229, 8.861], [3.838, 4.085, 7.546], [4.167, 1.175, 9.403], [3.312, 3.149, 13.999], [0.274, 1.742, 5.779], [6.266, 1.928, 13.487], [4.445, 1.197, 15.374], [6.728, 1.001, 6.276], [0.624, 3.317, 6.023], [3.697, 3.871, 12.619], [7.756, 6.958, 9.529], [7.084, 1.201, 15.988], [6.477, 1.127, 7.904], [5.586, 0.407, 9.012], [10.396, 2.703, 12.719], [6.565, 0.074, 10.221], [3.798, 2.621, 11.577], [6.797, 8.0, 7.293], [1.002, 4.008, 9.107], [1.538, 8.068, 5.705], [9.853, 0.628, 7.973], [2.889, 5.972, 6.034], [6.051, 10.086, 5.852], [2.967, 1.908, 14.978], [1.151, 10.47, 9.711], [4.785, 4.361, 5.129], [2.073, 0.797, 14.199], [1.207, 5.634, 9.149], [3.801, 2.677, 9.988], [10.043, 0.147, 9.517], [9.567, 6.902, 5.485], [10.324, 3.694, 10.171], [8.965, 9.106, 13.683], [4.984, 8.928, 12.059], [9.976, 4.324, 5.453], [4.895, 9.647, 8.174], [7.15, 6.618, 8.086], [6.222, 2.207, 5.292], [5.534, 8.01, 10.852], [1.495, 7.832, 10.335], [7.487, 4.775, 5.02], [0.604, 3.731, 7.578], [3.409, 4.463, 6.012], [5.507, 8.925, 6.855], [6.265, 3.812, 5.578], [6.696, 7.7, 15.416], [2.661, 5.03, 12.187], [0.049, 7.833, 7.875], [8.696, 3.802, 14.459], [2.859, 7.511, 6.474], [3.64, 9.8, 11.557], [9.984, 9.557, 5.874], [10.484, 9.212, 14.302], [9.77, 0.587, 6.367], [8.883, 3.635, 21.966], [1.89, 8.886, 21.973], [7.133, 10.299, 22.451], [3.633, 1.24, 23.98], [3.544, 4.979, 20.396], [2.047, 4.665, 16.172], [2.062, 3.52, 19.835], [5.385, 2.386, 23.554], [0.142, 4.688, 20.256], [1.782, 4.63, 18.197], [3.639, 8.931, 23.931], [0.057, 0.979, 17.837], [5.724, 8.848, 16.071], [1.886, 6.164, 22.163], [7.136, 6.49, 23.975], [1.313, 7.49, 19.361], [7.135, 5.049, 22.45], [1.886, 3.636, 21.969], [3.999, 2.642, 19.509], [5.388, 3.633, 21.967], [3.634, 10.298, 22.455], [3.674, 5.551, 15.578], [8.885, 8.884, 21.969], [7.348, 6.398, 18.559], [0.137, 6.49, 23.978], [5.384, 0.912, 22.166], [7.136, 1.241, 23.976], [0.738, 6.333, 16.61], [7.564, 8.498, 10.764], [10.069, 5.311, 12.626], [8.884, 2.387, 23.551], [3.636, 3.681, 23.925], [3.818, 10.217, 20.388], [1.887, 7.635, 23.555], [1.886, 0.913, 22.165], [0.135, 1.241, 23.978], [3.637, 6.488, 23.976], [1.708, 7.387, 13.508], [2.417, 2.62, 16.311], [6.747, 2.627, 19.746], [0.135, 10.3, 22.454], [3.636, 5.049, 22.449], [8.776, 9.196, 19.727], [5.903, 4.817, 17.961], [5.377, 1.222, 19.819], [0.246, 6.074, 18.577], [7.312, 4.992, 20.323], [2.65, 8.866, 15.566], [10.185, 1.494, 15.974], [5.386, 7.636, 23.551], [1.885, 2.386, 23.553], [0.134, 8.932, 23.929], [5.356, 4.381, 19.762], [6.968, 10.206, 20.384], [0.837, 2.1, 19.359], [8.885, 0.91, 22.163], [2.008, 9.262, 19.617], [5.384, 8.884, 21.967], [5.351, 8.654, 19.694], [7.052, 8.498, 18.577], [5.386, 6.161, 22.161], [0.114, 9.998, 20.251], [7.133, 8.932, 23.926], [5.385, 0.092, 18.215], [7.135, 3.683, 23.927], [1.778, 10.284, 17.923], [0.132, 3.683, 23.925], [0.135, 5.051, 22.451], [8.886, 7.636, 23.554], [8.886, 6.163, 22.164], [8.774, 0.204, 13.275], [8.767, 3.582, 19.683], [9.136, 7.293, 19.291], [9.506, 1.279, 10.6], [5.598, 5.242, 16.107], [8.554, 2.595, 16.211], [4.27, 8.219, 13.314], [8.914, 4.995, 18.251], [2.767, 9.492, 9.837], [5.632, 6.724, 19.681], [6.902, 3.925, 13.398], [7.302, 0.92, 12.117], [5.098, 4.658, 12.823], [7.084, 10.073, 17.141], [8.714, 8.186, 12.359], [8.986, 2.362, 18.161], [7.197, 6.69, 16.603], [6.086, 6.538, 14.467], [0.806, 4.247, 14.705], [4.231, 6.354, 13.827], [3.733, 8.47, 18.525], [7.994, 8.559, 14.879], [0.05, 0.844, 14.209], [1.171, 6.324, 12.037], [3.901, 9.582, 16.889], [0.978, 7.792, 15.375], [2.541, 9.245, 13.682], [6.105, 3.513, 15.32], [9.033, 10.136, 17.992]]}, "structure_after_r2SCAN": {"cell_angstrom": [10.5, 10.5, 29.0], "elements": "O O O O O O Si O Si Si Si O O O O O Si Si Si O O O O O O Si Si Si O O O Si O O O O Si O O O O Si O O O O Si Si O O Si Si O O Si O O O O O Si Si Si Si O O O Si O O O Si O O Hf O O Hf Hf Hf O O O Hf O O O O Hf O O O Hf O O Hf O O O O Hf O Hf O O Hf O O O O O O Hf Hf Hf O Hf Hf O O O Hf Hf O Hf O O O Hf O Hf O O O O O O O O Hf Hf O O Hf O O Mg Mg O O Sc O Sc Sc O Mg O O O O O Mg O O Mg Sc Sc Mg Sc O O", "tags": "010001100100101110101101100111011110100001101111011100001100000110101010222211121121122122122121222111221222211122111111122211121211212121222211111111111111111111111111111", "positions_angstrom": [[2.609, 7.785, 8.057], [8.018, 3.048, 11.684], [5.663, 5.964, 8.274], [4.306, 8.141, 6.109], [8.296, 1.01, 5.946], [6.412, 9.662, 12.48], [5.977, 1.929, 15.054], [8.242, 5.737, 7.269], [5.286, 4.387, 8.208], [9.573, 2.794, 11.267], [10.488, 8.053, 6.223], [6.395, 3.799, 7.199], [2.336, 3.171, 9.484], [2.153, 3.563, 5.489], [5.084, 3.622, 9.606], [9.098, 9.443, 9.834], [10.101, 4.119, 13.669], [8.825, 5.439, 5.783], [1.222, 7.232, 8.858], [3.838, 4.085, 7.546], [4.163, 1.184, 9.373], [3.295, 3.214, 13.968], [0.274, 1.742, 5.779], [6.295, 1.956, 13.422], [4.492, 1.229, 15.299], [6.728, 1.001, 6.276], [0.624, 3.317, 6.023], [3.66, 3.89, 12.557], [7.785, 6.954, 9.516], [7.149, 1.26, 15.913], [6.477, 1.127, 7.904], [5.58, 0.411, 9.009], [10.4, 2.728, 12.703], [6.568, 0.09, 10.205], [3.791, 2.595, 11.566], [6.797, 8.0, 7.293], [1.012, 4.018, 9.104], [1.538, 8.068, 5.705], [9.853, 0.628, 7.973], [2.889, 5.972, 6.034], [6.051, 10.086, 5.852], [3.005, 1.932, 14.921], [1.166, 10.498, 9.705], [4.785, 4.361, 5.129], [2.14, 0.824, 14.108], [1.232, 5.641, 9.109], [3.793, 2.673, 9.98], [10.059, 0.177, 9.521], [9.567, 6.902, 5.485], [10.326, 3.731, 10.158], [9.059, 9.132, 13.621], [5.032, 8.924, 12.003], [9.976, 4.324, 5.453], [4.895, 9.647, 8.174], [7.15, 6.618, 8.086], [6.222, 2.207, 5.292], [5.564, 8.015, 10.785], [1.489, 7.845, 10.323], [7.487, 4.775, 5.02], [0.604, 3.731, 7.578], [3.409, 4.463, 6.012], [5.507, 8.925, 6.855], [6.265, 3.812, 5.578], [6.814, 7.694, 15.315], [2.583, 4.974, 12.05], [0.049, 7.833, 7.875], [8.689, 3.807, 14.435], [2.859, 7.511, 6.474], [3.689, 9.802, 11.505], [9.984, 9.557, 5.874], [10.583, 9.268, 14.206], [9.77, 0.587, 6.367], [9.055, 3.693, 21.85], [2.062, 8.944, 21.857], [7.305, 10.358, 22.335], [3.805, 1.298, 23.864], [3.708, 5.033, 20.279], [2.135, 4.696, 16.087], [2.247, 3.557, 19.733], [5.557, 2.445, 23.438], [0.307, 4.717, 20.147], [1.935, 4.669, 18.097], [3.811, 8.989, 23.815], [0.238, 1.009, 17.737], [5.822, 8.828, 15.946], [2.058, 6.222, 22.047], [7.308, 6.548, 23.859], [1.462, 7.542, 19.255], [7.307, 5.107, 22.334], [2.058, 3.694, 21.852], [4.178, 2.686, 19.411], [5.56, 3.691, 21.851], [3.806, 10.357, 22.338], [3.772, 5.586, 15.512], [9.057, 8.942, 21.853], [7.511, 6.433, 18.46], [0.309, 6.548, 23.861], [5.556, 0.97, 22.049], [7.308, 1.299, 23.86], [0.864, 6.361, 16.534], [7.609, 8.498, 10.757], [10.019, 5.321, 12.599], [9.056, 2.445, 23.435], [3.808, 3.74, 23.809], [3.989, 10.271, 20.271], [2.059, 7.693, 23.439], [2.058, 0.972, 22.049], [0.307, 1.3, 23.862], [3.809, 6.546, 23.86], [1.745, 7.406, 13.432], [2.451, 2.624, 16.261], [6.923, 2.663, 19.659], [0.307, 10.359, 22.338], [3.808, 5.107, 22.333], [8.942, 9.24, 19.605], [6.089, 4.805, 17.87], [5.549, 1.255, 19.692], [0.401, 6.099, 18.508], [7.474, 5.052, 20.214], [2.733, 8.889, 15.479], [10.29, 1.524, 15.879], [5.558, 7.694, 23.435], [2.057, 2.445, 23.437], [0.306, 8.99, 23.813], [5.52, 4.419, 19.671], [7.14, 10.251, 20.256], [1.09, 2.106, 19.22], [9.057, 0.969, 22.047], [2.167, 9.3, 19.526], [5.556, 8.942, 21.85], [5.52, 8.688, 19.598], [7.209, 8.528, 18.462], [5.558, 6.219, 22.045], [0.27, 10.061, 20.117], [7.305, 8.991, 23.81], [5.531, 0.114, 18.088], [7.307, 3.742, 23.811], [1.947, 10.279, 17.8], [0.304, 3.741, 23.808], [0.307, 5.109, 22.334], [9.058, 7.694, 23.438], [9.058, 6.221, 22.047], [8.818, 0.216, 13.202], [8.916, 3.629, 19.6], [9.294, 7.336, 19.18], [9.521, 1.317, 10.582], [5.683, 5.272, 16.067], [8.663, 2.598, 16.187], [4.326, 8.215, 13.253], [9.072, 5.02, 18.144], [2.768, 9.483, 9.828], [5.787, 6.758, 19.558], [6.898, 3.998, 13.361], [7.331, 0.945, 12.083], [5.063, 4.687, 12.733], [7.218, 10.074, 17.021], [8.802, 8.183, 12.316], [9.171, 2.369, 18.119], [7.304, 6.687, 16.498], [6.239, 6.521, 14.335], [0.808, 4.3, 14.671], [4.358, 6.366, 13.783], [3.89, 8.492, 18.448], [8.117, 8.575, 14.829], [0.116, 0.891, 14.114], [1.134, 6.327, 12.016], [4.009, 9.592, 16.818], [1.051, 7.823, 15.312], [2.59, 9.27, 13.62], [6.072, 3.55, 15.218], [9.196, 10.157, 17.86]]}, "run_times": ["melt and quench of 2 cells with the learned potential PET-MAD, 64 runs (171 atoms): 2,186 to 6,576 s each on 4 vCPUs (AMD EPYC, Intel Xeon).", "r²SCAN relaxation, 127 runs (171 atoms): 106 to 808 s each on 16 vCPUs (AMD EPYC, Intel Xeon).", "HSE06 single point, 4 runs (171 atoms): 643 to 748 s each on 16 vCPUs (AMD EPYC)."]}